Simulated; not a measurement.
{"formula": "Ru6ZnSi5", "space_group": "Immm", "property": "Mössbauer parameters", "of": {"nucleus": "99Ru"}, "method": {"name": "r²SCAN", "program": "dft", "known_error": "In our tests its isomer shifts missed 11 measured ones by 0.06 mm/s on average, of a range of 1.9."}, "notes": ["The parameters are for atoms at rest. Velocities are for the γ ray of 89.4 keV. The coupling is eQVzz, for the excited level's tabulated quadrupole moment Q of +231 mb (Stone, IAEA, INDC(NDS)-0833, 2021). A site's number counts its element's sites in the structure's order.", "The isomer shift is against Ru metal, from the density at the nucleus by a straight line that is fitted to the measured shifts of 11 sites. Four of those are complex ions, which we calculated in salts of our own choice. We haven't compared this nucleus's calculated couplings with measured ones.", "Where the asymmetry is near 1, the signs and Vzz's axis say little."], "structure": {"cell": {"a": 4.122, "b": 5.851, "c": 12.377}, "sites": [["Ru", "4g", 0, 0.2594, 0], ["Ru", "8l", 0, 0.2446, 0.3294], ["Zn", "2b", 0, 0.5, 0.5], ["Si", "2c", 0.5, 0.5, 0], ["Si", "4i", 0, 0, 0.1636], ["Si", "4j", 0.5, 0, 0.3326]], "relaxed_in": "r²SCAN", "starting_structure": "a guess, made by putting other elements into another crystal's structure, and relaxing or resizing it with learned potentials"}, "values": {"sites": {"Ru1": {"isomer_shift_mm_per_s": -0.47, "quadrupole_coupling_mm_per_s": 0.15, "Vzz_1e21_V_per_m2": 1.89, "asymmetry": 0.28, "Vzz_axis": "along c"}, "Ru2": {"isomer_shift_mm_per_s": -0.45, "quadrupole_coupling_mm_per_s": -0.08, "Vzz_1e21_V_per_m2": -1.01, "asymmetry": 0.84, "Vzz_axis": "at 20° to its shortest bond (to Si)"}}, "mean_isomer_shift_mm_per_s": -0.46}, "ground_state": {"method": "r²SCAN", "program": "dft", "energy_above_hull_meV_per_atom": 0, "magnetic_order": "none"}, "notes_on_the_results": {"notes": ["By Löwdin's projections, Ru1's d orbitals hold 7.67 electrons, and dxy + dx²−y² − (dxz + dyz)/2 − dz² is +0.09, with z along the axis of Vzz; Ru2's d orbitals hold 7.63 electrons, and dxy + dx²−y² − (dxz + dyz)/2 − dz² is −0.06, with z along the axis of Vzz. These counts move charge from anions to cations, so they compare only between sites with like neighbours, and to about 0.03 electron. A positive imbalance makes Vzz more positive, but uneven p orbitals, which aren't counted, often outweigh it."]}, "run_times": {"this_property": ["r²SCAN single point with electric field gradients (12 atoms, 1,280 k-points): 15 s on 16 vCPUs (AMD EPYC).", "r²SCAN single point with electric field gradients (12 atoms, 576 k-points): 20 s on 4 vCPUs (AMD EPYC).", "r²SCAN single point (12 atoms, 576 k-points): 26 s on 4 vCPUs (AMD EPYC).", "Together these used 7.1 vCPU-minutes."]}}